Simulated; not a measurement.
{"formula": "Pt9In2Sb", "space_group": "P4/mmm", "property": "plasma frequency and Fermi velocity", "method": {"name": "r²SCAN", "program": "The DFT code and BoltzTraP2 26.3.1", "known_error": "In our tests on 28 metals, its plasma frequencies missed the measured ones by 13% in the median and were mostly too high, most of all in the magnets Fe and FeSn, at 1.7 and 2.6 times the measured."}, "notes": ["BoltzTraP2 interpolated the bands from 115 irreducible k-points. The sums over the Fermi surface are at 300 K, without spin–orbit coupling. The plasma frequency is Drude's, unscreened. All electrons are taken to have one mean free path λ, which isn't calculated. Correlations that make electrons heavier are left out."], "values": {"plasma_frequency_eV": 2.53, "rms_fermi_velocity_1e5_m_per_s": 2.9, "resistivity_times_mean_free_path_1e-16_ohm_m2": 23.7, "lowest_plasma_frequency_eV": 2.5, "highest_plasma_frequency_eV": 2.55, "resistivity_times_mean_free_path_along_best_axis_1e-16_ohm_m2": 23.2, "resistivity_times_mean_free_path_along_worst_axis_1e-16_ohm_m2": 24.9}, "structure": {"cell": {"a": 4.023, "c": 12.075}, "sites": [["Pt", "1a", 0, 0, 0], ["Pt", "2e", 0, 0.5, 0.5], ["Pt", "2g", 0, 0, 0.3331], ["Pt", "4i", 0, 0.5, 0.1673], ["In", "2h", 0.5, 0.5, 0.3369], ["Sb", "1c", 0.5, 0.5, 0]], "relaxed_in": "r²SCAN", "starting_structure": "a calculated one from the Alexandria database"}, "ground_state": {"method": "r²SCAN", "program": "dft", "energy_above_hull_meV_per_atom": 16, "magnetic_order": "none"}, "notes_on_the_results": {"notes": ["The plasma frequency is 2.55 eV in the ab plane and 2.50 along c, with a root mean square of 2.53. On their own k-mesh, these sums have 0.48 states per eV and atom at the Fermi level.", "The resistivity times λ is 23.2 × 10⁻¹⁶ Ω m² in the ab plane and 24.9 along c, with a harmonic mean of 23.7."]}, "run_times": {"this_property": ["r²SCAN single point with band energies (12 atoms, 256 k-points, bands at 50 k-points): 23 s on 4 vCPUs (AMD EPYC).", "r²SCAN single point with band energies, 2 runs (12 atoms, 256 k-points): 14 s (bands at 115 k-points) and 16 s (bands at 320 k-points) on 16 vCPUs (AMD EPYC).", "BoltzTraP2, band interpolation and Boltzmann transport, 2 runs (12 atoms, 9 bands): 3 s (115 irreducible k-points) and 4 s (50 irreducible k-points) on 4 vCPUs (AMD EPYC).", "Together these used 10 vCPU-minutes."]}}